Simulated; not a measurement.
{"formula": "NaInGeS4", "space_group": "Cmcm", "property": "spin–orbit splittings at the band edges", "method": {"name": "r²SCAN with spin–orbit coupling", "program": "dft", "known_error": "In our tests on 11 semiconductors with no atom heavier than tellurium, r²SCAN's split-off energies were typically 5% under the measured ones (in Carrier and Wei, arXiv:cond-mat/0403409), while its gaps are usually too narrow, and its spin splittings have had only one test against measurement (Sakano et al., arXiv:1205.3005)."}, "notes": ["The bands, and so the gap, were made self-consistent with spin–orbit coupling, with no atom moved.", "The crystal has an inversion, which with time reversal keeps every level twofold, so no band's spins are split.", "Coordinates of k are in the reciprocal axes of the conventional cell.", "The remaining notes are on the crystal's structure and ground state.", "The gap in r²SCAN+rVV10 is typically 20 to 30% too narrow, by our tests."], "values": {"r²SCAN_gap_without_the_coupling_eV": 1.85, "r²SCAN_gap_with_the_coupling_eV": 1.86, "valence_top_at": "zone-boundary point k = (0, 1, 0)", "conduction_bottom_at": "Γ", "valence_spin_splitting_meV": 0, "valence_spin_splitting_coefficient_α_eV_Å": 0, "conduction_spin_splitting_meV": 0, "conduction_spin_splitting_coefficient_α_eV_Å": 0}, "structure": {"cell": {"a": 7.63, "b": 11.706, "c": 7.464}, "sites": [["Na", "4a", 0, 0, 0], ["In", "4c", 0, 0.3625, 0.25], ["Ge", "4c", 0, 0.6402, 0.25], ["S", "8f", 0, 0.241, 0.5195], ["S", "8g", 0.2241, 0.5178, 0.25]], "relaxed_in": "r²SCAN+rVV10", "starting_structure": "a calculated one from the Alexandria database"}, "ground_state": {"method": "r²SCAN+rVV10", "program": "dft", "energy_above_hull_meV_per_atom": 34, "magnetic_order": "none"}, "notes_on_the_results": {"notes": ["Without the coupling, neither edge is a threefold level that lies clear of the other bands, so no split-off energy is given."]}, "run_times": {"this_property": ["r²SCAN single point, 2 runs (14 atoms): 11 s (36 k-points) and 22 s (128 k-points) on 4 vCPUs (Intel Xeon).", "r²SCAN single point with band energies (14 atoms, 36 k-points, bands at 55 k-points): 8 s on 16 vCPUs (Intel Xeon).", "r²SCAN single point with band energies (14 atoms, 36 k-points, bands at 14 k-points): 13 s on 4 vCPUs (Intel Xeon).", "r²SCAN+SOC single point with band energies (14 atoms, 36 k-points, with a search for the band edges over many further k-points): 30 s on 16 vCPUs (Intel Xeon).", "Together these used 13 vCPU-minutes."]}}